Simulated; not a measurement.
{"formula": "Ca2Pd2Sn", "space_group": "Immm", "property": "plasma frequency and Fermi velocity", "method": {"name": "r²SCAN", "program": "The DFT code and BoltzTraP2 26.3.1", "known_error": "In our tests on 28 metals, its plasma frequencies missed the measured ones by 13% in the median and were mostly too high, most of all in the magnets Fe and FeSn, at 1.7 and 2.6 times the measured."}, "notes": ["BoltzTraP2 interpolated the bands from 298 irreducible k-points. The sums over the Fermi surface are at 300 K, without spin–orbit coupling. The plasma frequency is Drude's, unscreened. All electrons are taken to have one mean free path λ, which isn't calculated. Correlations that make electrons heavier are left out."], "values": {"plasma_frequency_eV": 4.57, "rms_fermi_velocity_1e5_m_per_s": 6.36, "resistivity_times_mean_free_path_1e-16_ohm_m2": 16.7, "lowest_plasma_frequency_eV": 2.23, "highest_plasma_frequency_eV": 6.79, "resistivity_times_mean_free_path_along_best_axis_1e-16_ohm_m2": 8.67, "resistivity_times_mean_free_path_along_worst_axis_1e-16_ohm_m2": 38.6}, "structure": {"cell": {"a": 4.49, "b": 5.734, "c": 8.879}, "sites": [["Ca", "4i", 0, 0, 0.299], ["Pd", "4g", 0, 0.2629, 0], ["Sn", "2b", 0, 0.5, 0.5]], "relaxed_in": "r²SCAN", "starting_structure": "a calculated one from the Alexandria database"}, "ground_state": {"method": "r²SCAN", "program": "dft", "energy_above_hull_meV_per_atom": 6, "magnetic_order": "none"}, "notes_on_the_results": {"notes": ["The plasma frequency is 6.79 eV along a, 3.41 along b and 2.23 along c, with a root mean square of 4.57. On their own k-mesh, these sums have 0.45 states per eV and atom at the Fermi level.", "The resistivity times λ is 8.67 × 10⁻¹⁶ Ω m² along a, 26.3 along b and 38.6 along c, with a harmonic mean of 16.7.", "The remaining notes are on the crystal's structure and ground state.", "The crystal lies 6 meV per atom above another structure of this formula, one from OQMD in space group C2/c."]}, "run_times": {"this_property": ["r²SCAN single point with band energies, 3 runs (5 atoms, 480 k-points): from 23 s (bands at 136 k-points) to 34 s (bands at 298 k-points) on 4 vCPUs (Intel Xeon), summing to 88 s.", "BoltzTraP2, band interpolation and Boltzmann transport, 2 runs (5 atoms, 3 bands): 5 s (136 irreducible k-points) and 5 s (298 irreducible k-points) on 4 vCPUs (AMD EPYC).", "Together these used 6.5 vCPU-minutes."]}}